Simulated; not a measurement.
{"formula": "BaB2Se4", "space_group": "I4/m", "property": "elastic stiffness", "method": {"name": "r²SCAN, from the stresses under strains of about 1% with the atoms relaxed, at 0 K", "program": "dft", "known_error": "In our tests of r²SCAN on semiconductors and insulators without moments, the bulk modulus was typically 6% from the measured one (167 crystals), and the shear modulus 4%, mostly too high (57)."}, "notes": ["The constants are the independent ones, in Voigt's notation, with x along a and y in the plane of a and b.", "The first three moduli are a polycrystal's, as Hill's means of Reuss's and Voigt's bounds, and they give the sound speeds and the Debye temperature. The hydrostatic bulk modulus is a single crystal's, in the limit of zero pressure. The minimum conductivity is Cahill's estimate of what vibrations alone would carry in the same solid fully disordered, at high temperature, and isn't the crystal's.", "An elastically stable crystal can still have unstable vibrations.", "The remaining notes are on the crystal's structure and ground state.", "The crystal lies 56 meV per atom above another structure of this formula, one built by analogy with a form of BaB₂S₄, in space group Cc.", "The gap in r²SCAN is typically 20 to 30% too narrow, by our tests."], "caution": "Some of these results are doubtful; see the notes after them.", "values": {"bulk_modulus_GPa": 26.9, "shear_modulus_GPa": 8.6, "young_modulus_GPa": 23.3, "poisson_ratio": 0.36, "elastically_stable": true, "elastic_constants_GPa": {"C11": 48.0, "C12": 21.5, "C13": 3.0, "C33": 94.9, "C44": 1.2, "C66": 18.0, "C16": -13.3}, "density_g_per_cm3": 4.68, "hydrostatic_bulk_modulus_GPa": 26.6, "bulk_modulus_bounds_GPa": [26.6, 27.3], "shear_modulus_bounds_GPa": [2.2, 15.0], "universal_anisotropy_index": 29, "bulk_over_shear_modulus": 3.13, "young_moduli_along_x_y_z_GPa": [12.5, 12.5, 94.6], "linear_compressibilities_along_x_y_z_per_TPa": [14.0, 14.0, 9.65], "longitudinal_sound_speed_km_per_s": 2.87, "transverse_sound_speed_km_per_s": 1.36, "mean_sound_speed_km_per_s": 1.53, "debye_temperature_K": 157, "minimum_lattice_thermal_conductivity_W_per_m_K": 0.37}, "structure": {"cell": {"a": 7.888, "c": 5.415}, "sites": [["Ba", "2a", 0, 0, 0], ["B", "4d", 0, 0.5, 0.25], ["Se", "8h", 0.1647, 0.3882, 0]], "relaxed_in": "r²SCAN", "starting_structure": "a calculated one from the Alexandria database"}, "ground_state": {"method": "r²SCAN", "program": "dft", "energy_above_hull_meV_per_atom": 56, "magnetic_order": "none"}, "notes_on_the_results": {"notes": ["The crystal is so anisotropic that its polycrystal's shear modulus, and what follows from that, is only a rough guide.", "Its softest strain costs so little that a small error could make it unstable, so the shear modulus, and all that follows from that, is rough."]}, "run_times": {"this_property": ["r²SCAN relaxation in a fixed cell for the elastic constants, 3 runs (7 atoms, 108 k-points): from 8 s (2 steps) to 21 s (4 steps) on 4 vCPUs (AMD EPYC), summing to 49 s.", "r²SCAN relaxation in a fixed cell for the elastic constants, 2 runs (7 atoms, 108 k-points, 4 steps): 10 to 16 s each on 16 vCPUs (Intel Xeon).", "Together these used 10 vCPU-minutes."]}}